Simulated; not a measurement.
{"formula": "Rh3Pt4", "space_group": "Immm", "property": "magnetic ground state among collinear orders", "method": {"name": "r²SCAN", "program": "dft", "known_error": "On metals with no moment on V to Ni or in an f shell in our tests, it told rightly whether a magnet has a net moment or is an antiferromagnet in 4 of 7, gave moments to 7 of 18 that have no magnetic order, and made weak magnets' moments several times too large. Its competing phases and elements may have used any of our builds. Put on one zero, their energies agreed within 0.13 meV per atom in nine of ten, but about one magnetic run in fifty ended in another state."}, "notes": ["The moments are spins alone, and a site's is that within a sphere whose radius is about 0.4 of its atom's shortest bond.", "A label such as Rh1 counts that element's sites, in the structure's order.", "The values with spin–orbit coupling rest on a further run, with no atom moved and the spins started along c. All the others leave it out.", "The polarisation is averaged over about 0.1 eV.", "The magnetic orders were compared without spin–orbit coupling, which is strong on Rh, and can change which is lowest."], "caution": "Some of these results are doubtful; see the notes after them.", "structure": {"cell": {"a": 2.743, "b": 3.891, "c": 19.246}, "sites": [["Rh", "2a", 0, 0, 0], ["Rh", "4i", 0, 0, 0.1418], ["Pt", "4i", 0, 0, 0.2869], ["Pt", "4i", 0, 0, 0.429]], "relaxed_in": "r²SCAN", "starting_structure": "a calculated one from the Alexandria database"}, "values": {"magnetic_order": "ferromagnetic", "kind_of_order_is_decided_in_this_method": false, "net_moment_μB_per_formula_unit": 3.08, "magnetisation_T": 0.35, "site_moments_μB": {"Rh1": 0.47, "Rh2": 0.71, "Pt1": 0.32, "Pt2": 0.33}, "spin_polarisation_at_fermi_level_percent": 20, "with_spin_orbit": {"sizes_of_spin_moments_μB": {"Rh": {"from": 0.33, "to": 0.53}, "Pt": 0.23}, "net_spin_moment_μB_per_formula_unit": 2.24}, "without_it_on_the_same_k_points": {"sizes_of_spin_moments_μB": {"Rh": {"from": 0.54, "to": 0.76}, "Pt": 0.36}, "net_spin_moment_μB_per_formula_unit": 3.37}, "list_of_orders": [{"order": "parallel spins", "energy_meV_per_magnetic_atom": 0}, {"order": "spins opposed in none of the Rh1–Rh1 pairs at 3.89 Å and all of the Rh2–Rh2 pairs at 4.80 Å (0.4 μB on Rh and 0.2 μB on only half of the Pt)", "energy_meV_per_magnetic_atom": 1.0}, {"order": "no moments", "energy_meV_per_magnetic_atom": 6.4}]}, "ground_state": {"method": "r²SCAN", "program": "dft", "energy_above_hull_meV_per_atom": 9}, "notes_on_the_results": {"notes": ["By their coarse meshes of k-points, the list's energies can be several meV off.", "The magnetic order is undecided, since the lowest states are too close to rank with confidence. One of them has opposed spins and no net moment, and the values are for another. DFT often gives a metal weak moments that the real one lacks, so this one's may not be real.", "This is the lowest state found from 35 collinear starts. The list's distances and energies, per Rh, are from rougher runs with fewer k-points, on the structure relaxed from parallel spins. With the two compared states relaxed and with the full k-points, the best other state lies 2.1 meV per Rh higher. The list leaves out further states, from +15.8 up."]}}